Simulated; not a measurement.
{"formula": "C10H9ClO2", "space_group": "P-1", "property": "orbital make-up of the electronic states", "method": {"name": "r²SCAN+rVV10, with Löwdin's projections of the states", "program": "our DFT code", "known_error": "In our tests on 61 crystals, our DFT code and VASP agreed within 0.05 eV on a centre and 1 point on a share nine times in ten, but another choice of orbitals often changes a share by 10 to 60% of itself, and typically moves a centre by 0.1 eV, or by 0.3 for an early metal's d and 0.7 for a metal's p."}, "notes": ["Our DFT code projects the states on free atoms' orbitals, made orthogonal by Löwdin's method, and our own script averages over energy, so counts and shares are approximate.", "A shell's centre is the mean energy of the middle 80% of its filled states, over all its element's atoms, and its marks are the means around their 10% and 90% points. Its count includes its share of the bonds, so a formally empty shell has one too.", "What a shell has below the lowest energy that is counted, as in the 2s bands of N, O and F, is left out, so its count can be short.", "Energies are from the valence-band top, and states are counted down to −12 eV. A shell may have gaps between its marks, so its centre is a mean and needn't be a level. Weight in a distant band can pull a mark far out, and the centre too.", "The shares of the highest filled and the lowest empty state are means over any states that are degenerate with them. Those within 0.3 eV can differ, since a flatter band nearby can outweigh that state.", "The rest of the states lies in shells that aren't named, such as most elements' outer s, or in no orbital, as between the atoms.", "The remaining notes are on the crystal's structure and ground state.", "In a crystal of molecules, the gap in r²SCAN+rVV10 was typically 35 to 45% narrower than by G₀W₀ in our tests."], "values": {"filled_shells": {"C 2p": {"electrons_per_atom": 2.7, "centre_eV": -4.75, "lower_mark_eV": -9.1, "upper_mark_eV": -1.1}, "H 1s": {"electrons_per_atom": 0.6, "centre_eV": -5.45, "lower_mark_eV": -9.7, "upper_mark_eV": -2.9}, "O 2p": {"electrons_per_atom": 4.6, "centre_eV": -4.39, "lower_mark_eV": -8.8, "upper_mark_eV": -1.5}, "Cl 3p": {"electrons_per_atom": 5.1, "centre_eV": -3.12, "lower_mark_eV": -6.5, "upper_mark_eV": -1.4}}, "shares_within_0.3_eV_of_the_valence_band_top_percent": {"C 2p": 78, "Cl 3p": 13, "O 2p": 5, "H 1s": 3, "the rest": 1}, "shares_within_0.3_eV_of_the_conduction_band_bottom_percent": {"C 2p": 79, "O 2p": 14, "H 1s": 2, "Cl 3p": 2, "the rest": 4}, "shares_of_the_highest_filled_state_percent": {"C 2p": 78, "Cl 3p": 14, "O 2p": 4, "H 1s": 3, "the rest": 1}, "shares_of_the_lowest_empty_state_percent": {"C 2p": 80, "O 2p": 12, "H 1s": 2, "Cl 3p": 2, "the rest": 4}}, "structure": {"cell": {"a": 7.175, "b": 7.712, "c": 8.919, "alpha": 113.67, "beta": 106.78, "gamma": 91.71}, "sites": [["C", "2i", 0.0186, 0.2609, 0.024], ["C", "2i", 0.0316, 0.6805, 0.7035], ["C", "2i", 0.0911, 0.6765, 0.8644], ["C", "2i", 0.1432, 0.2557, 0.3491], ["C", "2i", 0.1911, 0.1936, 0.0768], ["C", "2i", 0.241, 0.9009, 0.5317], ["C", "2i", 0.2591, 0.193, 0.2408], ["C", "2i", 0.4238, 0.8173, 0.5493], ["C", "2i", 0.4372, 0.6673, 0.3844], ["C", "2i", 0.4449, 0.127, 0.2896], ["H", "2i", 0.0319, 0.7374, 0.1021], ["H", "2i", 0.1222, 0.634, 0.6209], ["H", "2i", 0.1002, 0.0906, 0.6419], ["H", "2i", 0.1865, 0.2508, 0.4738], ["H", "2i", 0.2766, 0.143, -0.0102], ["H", "2i", 0.29, 0.5917, 0.2973], ["H", "2i", 0.485, 0.0265, 0.182], ["H", "2i", 0.5004, 0.7302, 0.3161], ["H", "2i", 0.4722, 0.4362, 0.5929], ["O", "2i", 0.1011, 0.8333, 0.3937], ["O", "2i", 0.234, 0.0497, 0.6697], ["Cl", "2i", 0.3102, 0.595, 0.9267]], "relaxed_in": "r²SCAN+rVV10", "starting_structure": "a measured one from the Crystallography Open Database"}, "ground_state": {"method": "r²SCAN+rVV10", "program": "our DFT code", "energy_above_hull_meV_per_atom": 189, "magnetic_order": "none"}, "notes_on_the_results": {"notes": ["The remaining notes are on the crystal's structure and ground state.", "Its volume ends 8% smaller and its cell's b ends 7% shorter than in the measured structure from which it began. The calculation leaves out thermal and zero-point expansion."]}, "run_times": {"this_property": ["Our DFT code, r²SCAN+rVV10 single point with density of states (44 atoms, 4×4×4 k-mesh, 448-point k-mesh for the density of states): 82 s on 16 vCPUs (AMD EPYC)."]}}